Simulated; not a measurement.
{"material": "amorphous SiO₂/largely crystalline HfO₂ with an oxide layer of 75% Tb and 25% Ca", "family": "dipole layers between amorphous silica and largely crystalline hafnia", "design": {"dopant": "Tb", "codopant": "Ca", "share": 25}, "added_cations_1e14_per_cm2": {"Ca": 1.81, "Tb": 5.44}, "method": "Learned potentials made this structure. NEP89 quenched the two films, and PET-MAD relaxed them, and then, with every mass set to 25 u, melted the middle of the stack at 5000 K, held it at 3200 K for 4.5 ps, cooled it to 1400 K in 9 ps and then to 100 K, and relaxed it. r²SCAN in our DFT code at 500 eV (PAW, Γ point, dipole correction) then relaxed it for up to 12 steps, towards 0.12 eV/Å. Atoms tagged 0 stayed where the potentials put them, and those tagged 2 moved as one body. The undoped stacks' and crystalline oxides' values were calculated beforehand in our DFT code, with the same PAW files. A threshold shift is the vacuum step of a blank, which is the same stack with a layer of HfO₂, less this stack's. The learned potential is poor for open 4f shells, so it melted Y in place of Tb, and only the DFT relaxation tells the two apart. There Tb is trivalent, with its 4f electrons held in the core, so their levels are left out of the gap.", "check_against_measurements": "This method missed its check: for six elements, differences between mean shifts were 0.32 V off, where 0.25 was allowed and predicting no change gives 0.44. That supports a large change's direction, and not its size. The other quantities are unchecked. No measured shift was compared for Ca. No measured shift was compared for Tb.", "limits": "There is no silicon channel, gate metal or fixed charge, and the layer was put at the interface by hand. The potentials have no explicit long-range electrostatics. PET-MAD's energies favour large dipoles more than r²SCAN's do, so it probably exaggerates differences between layers. The slab's free faces can set its gap. The melt's height is fixed by an assumed volume for each oxide, which the added thickness mostly repeats.", "note": "This is one small glass. Its step scatters from glass to glass by 0.6 to 1.2 V, depending on the layer, so only the mean of many is a prediction. A state's shares are as our DFT code divides it among the atoms, and another division would give other shares.", "caution": "Some of these results are doubtful; see the notes after them.", "zero_of_the_shifts": "The blank only adds HfO₂ to HfO₂, which should shift nothing, yet its vacuum step lies 0.26 ± 0.05 V from that of the stack with no layer, for an unknown cause. So the zero of these shifts is unsure by about that much, and those from the blank were mostly more negative than the measured ones.", "threshold_shift_of_all_cells_V": {"mean": -0.544, "standard_error": 0.074, "cells": 127, "mean_from_the_stack_with_no_layer": -0.282}, "r2SCAN": {"vacuum_step_hafnia_less_silica_eV": 0.658, "slab_gap_eV": 3.512, "highest_filled_state_shares": {"O": 0.96, "Si": 0.0, "Hf": 0.04, "Ca": 0.0, "Tb": 0.0}, "lowest_empty_state_shares": {"O": 0.67, "Si": 0.19, "Hf": 0.03, "Ca": 0.04, "Tb": 0.08}, "threshold_shift_V": -2.246, "largest_force_left_eV_per_angstrom": 0.101, "dopants": {"Ca": {"effective_coordination_number": 3.98, "oxygen_bond_angstrom": 2.311, "share_of_its_oxygens_on_Si": 0.8, "share_of_its_oxygens_on_Hf": 0.2}, "Tb": {"effective_coordination_number": 5.54, "oxygen_bond_angstrom": 2.284, "share_of_its_oxygens_on_Si": 0.47, "share_of_its_oxygens_on_Hf": 0.57}}, "Si_O_Si_bridges": 40, "oxygens_on_one_Si": 15, "O_O_bonds": 0}, "structure_from_the_learned_potentials": {"cell_angstrom": [10.5, 10.5, 29.0], "elements": "O Si O O Si O O O O O O O Si Si O O Si Si O O Si O O O O O O Si Si O Si Si O Si Si Si O Si O O O Si Si O O O O O Si Si O O Si Si O O O O O O Si O O O O Si O O O O Si O O O O Hf O O Hf O O O O O O O Hf O O O O O O Hf O O O O Hf O O O Hf Hf O O Hf Hf O O O O O O O O Hf O Hf O Hf Hf O Hf O Hf O Hf O Hf Hf O Hf O O Hf O Hf Hf O O Hf O Hf Ca O O Tb O Tb O Tb Tb O O O Tb O Ca O Tb O O", "tags": "1110101000100111000001001001111110110001010111110001001000010100101100101222221122111122212121221122121111222111111212221222212121112121222112111111111111111111111", "positions_angstrom": [[10.039, 6.366, 10.772], [5.737, 7.618, 15.091], [2.034, 5.227, 10.018], [10.174, 3.996, 5.134], [5.121, 2.616, 11.029], [6.128, 1.006, 5.612], [5.201, 1.697, 9.697], [4.032, 7.667, 8.235], [0.287, 7.834, 7.45], [8.171, 8.088, 7.799], [4.125, 1.893, 12.058], [9.475, 1.37, 5.525], [5.433, 10.312, 6.506], [2.982, 4.044, 9.39], [9.655, 8.643, 9.802], [8.797, 1.503, 12.495], [9.619, 8.668, 8.199], [2.504, 10.096, 6.768], [2.319, 4.42, 5.512], [2.261, 8.677, 5.965], [0.765, 8.012, 5.905], [7.388, 7.088, 9.989], [1.303, 0.606, 6.395], [10.314, 9.224, 5.294], [8.28, 8.138, 12.06], [5.412, 8.695, 6.188], [7.575, 3.194, 5.436], [0.924, 5.836, 13.371], [8.927, 7.537, 10.766], [4.513, 4.219, 10.504], [6.48, 4.793, 14.114], [7.531, 1.343, 11.603], [10.233, 4.066, 9.705], [4.936, 7.294, 6.931], [4.518, 5.285, 11.917], [0.52, 5.065, 10.701], [6.409, 2.52, 7.738], [6.594, 1.3, 8.799], [6.242, 6.45, 7.378], [2.477, 2.603, 9.688], [8.523, 5.543, 8.358], [2.86, 7.907, 11.866], [10.264, 0.127, 6.179], [7.732, 1.096, 9.916], [0.7, 4.635, 12.246], [6.0, 5.216, 12.564], [5.12, 0.295, 15.672], [6.459, 0.18, 12.13], [9.132, 2.937, 5.842], [0.816, 5.0, 5.766], [6.099, 10.469, 7.989], [2.329, 8.165, 10.329], [6.217, 2.586, 6.113], [9.75, 4.507, 8.231], [6.676, 6.274, 14.809], [9.269, 3.171, 7.446], [0.504, 5.069, 7.364], [4.152, 6.164, 6.054], [0.719, 6.55, 5.202], [6.609, 8.245, 16.303], [3.755, 4.588, 6.285], [10.063, 6.348, 13.968], [2.544, 9.824, 8.36], [3.454, 4.271, 7.849], [4.589, 9.391, 10.113], [7.463, 6.754, 8.371], [1.859, 5.201, 14.552], [6.613, 2.758, 11.606], [3.888, 0.28, 6.365], [4.923, 3.544, 5.786], [3.429, 8.715, 9.255], [9.679, 10.195, 7.642], [2.901, 4.043, 16.578], [2.687, 2.458, 21.846], [10.461, 2.45, 22.041], [4.091, 7.7, 22.336], [2.719, 0.702, 23.797], [7.971, 0.702, 23.798], [0.897, 3.494, 17.477], [6.068, 9.857, 18.401], [10.455, 5.947, 22.045], [7.965, 4.201, 23.812], [3.868, 4.359, 20.075], [6.182, 3.032, 19.301], [1.292, 5.098, 18.57], [6.272, 5.543, 18.358], [9.338, 4.197, 22.337], [2.715, 4.199, 23.807], [0.28, 0.695, 23.856], [8.75, 4.288, 20.186], [2.678, 5.944, 21.849], [6.67, 7.753, 19.778], [7.928, 5.945, 21.851], [2.586, 6.017, 19.781], [7.938, 2.461, 21.851], [10.462, 9.445, 22.037], [3.072, 1.665, 14.721], [3.821, 7.8, 20.098], [1.429, 2.45, 23.429], [7.968, 7.698, 23.802], [0.462, 7.276, 16.619], [5.526, 7.705, 23.866], [7.842, 6.059, 19.631], [3.352, 0.848, 16.649], [3.782, 0.519, 20.169], [6.748, 0.723, 20.514], [4.091, 4.201, 22.336], [6.68, 2.453, 23.433], [5.208, 9.449, 22.044], [1.362, 7.616, 19.609], [9.251, 0.6, 20.133], [10.263, 4.027, 16.024], [9.147, 7.733, 20.188], [4.348, 2.162, 17.711], [7.728, 1.303, 18.044], [0.276, 7.698, 23.861], [3.312, 3.655, 14.607], [5.531, 0.701, 23.859], [9.343, 7.696, 22.333], [5.524, 4.201, 23.865], [7.701, 9.532, 19.786], [4.097, 0.703, 22.332], [2.716, 7.698, 23.804], [6.675, 5.95, 23.436], [5.212, 2.454, 22.043], [8.152, 2.384, 19.74], [5.204, 5.953, 22.05], [2.52, 9.404, 19.652], [2.685, 9.448, 21.848], [4.792, 4.201, 18.352], [10.255, 7.892, 18.377], [9.266, 0.704, 15.972], [1.428, 9.445, 23.429], [8.806, 9.341, 17.994], [7.937, 9.448, 21.849], [9.972, 0.679, 17.857], [0.274, 4.197, 23.863], [9.348, 0.697, 22.331], [6.678, 9.45, 23.431], [0.783, 9.805, 18.63], [3.73, 6.083, 18.102], [1.424, 5.945, 23.433], [4.285, 7.235, 15.691], [5.397, 1.085, 19.182], [3.016, 0.688, 10.465], [3.258, 9.327, 12.504], [5.243, 3.996, 14.822], [2.372, 6.348, 16.375], [3.396, 9.651, 17.802], [9.046, 5.845, 15.742], [3.459, 4.538, 12.789], [5.243, 7.758, 18.143], [4.632, 0.234, 13.563], [1.786, 7.056, 12.68], [8.903, 6.345, 17.964], [7.891, 4.134, 14.425], [7.233, 10.352, 16.478], [9.983, 2.582, 18.564], [9.365, 2.416, 14.421], [5.657, 8.562, 13.77], [6.202, 8.524, 11.637], [4.231, 6.884, 11.624], [1.438, 1.51, 17.125]]}, "structure_after_r2SCAN": {"cell_angstrom": [10.5, 10.5, 29.0], "elements": "O Si O O Si O O O O O O O Si Si O O Si Si O O Si O O O O O O Si Si O Si Si O Si Si Si O Si O O O Si Si O O O O O Si Si O O Si Si O O O O O O Si O O O O Si O O O O Si O O O O Hf O O Hf O O O O O O O Hf O O O O O O Hf O O O O Hf O O O Hf Hf O O Hf Hf O O O O O O O O Hf O Hf O Hf Hf O Hf O Hf O Hf O Hf Hf O Hf O O Hf O Hf Hf O O Hf O Hf Ca O O Tb O Tb O Tb Tb O O O Tb O Ca O Tb O O", "tags": "1110101000100111000001001001111110110001010111110001001000010100101100101222221122111122212121221122121111222111111212221222212121112121222112111111111111111111111", "positions_angstrom": [[9.985, 6.38, 10.725], [5.531, 7.763, 15.112], [1.981, 5.234, 10.011], [10.174, 3.996, 5.134], [5.015, 2.602, 10.966], [6.128, 1.006, 5.612], [5.176, 1.702, 9.64], [4.032, 7.667, 8.235], [0.287, 7.834, 7.45], [8.171, 8.088, 7.799], [3.99, 1.884, 11.957], [9.475, 1.37, 5.525], [5.433, 10.312, 6.506], [2.943, 4.055, 9.387], [9.646, 8.662, 9.799], [8.713, 1.644, 12.496], [9.619, 8.668, 8.199], [2.504, 10.096, 6.768], [2.319, 4.42, 5.512], [2.261, 8.677, 5.965], [0.765, 8.012, 5.905], [7.372, 7.104, 9.978], [1.303, 0.606, 6.395], [10.314, 9.224, 5.294], [8.248, 8.203, 12.04], [5.412, 8.695, 6.188], [7.575, 3.194, 5.436], [0.779, 5.913, 13.353], [8.888, 7.565, 10.761], [4.419, 4.235, 10.492], [6.332, 4.928, 14.15], [7.444, 1.413, 11.621], [10.212, 4.057, 9.706], [4.936, 7.294, 6.931], [4.404, 5.303, 11.928], [0.471, 5.085, 10.702], [6.409, 2.52, 7.738], [6.594, 1.3, 8.799], [6.242, 6.45, 7.378], [2.434, 2.608, 9.638], [8.523, 5.543, 8.358], [2.743, 7.931, 11.835], [10.264, 0.127, 6.179], [7.706, 1.12, 9.94], [0.601, 4.673, 12.251], [5.887, 5.28, 12.57], [4.857, 0.416, 15.649], [6.385, 0.252, 12.15], [9.132, 2.937, 5.842], [0.816, 5.0, 5.766], [6.099, 10.469, 7.989], [2.286, 8.167, 10.272], [6.217, 2.586, 6.113], [9.75, 4.507, 8.231], [6.481, 6.426, 14.815], [9.269, 3.171, 7.446], [0.504, 5.069, 7.364], [4.152, 6.164, 6.054], [0.719, 6.55, 5.202], [6.366, 8.428, 16.32], [3.755, 4.588, 6.285], [9.913, 6.432, 13.915], [2.544, 9.824, 8.36], [3.454, 4.271, 7.849], [4.554, 9.412, 10.14], [7.463, 6.754, 8.371], [1.741, 5.35, 14.535], [6.49, 2.799, 11.574], [3.888, 0.28, 6.365], [4.923, 3.544, 5.786], [3.429, 8.726, 9.259], [9.679, 10.195, 7.642], [2.739, 4.28, 16.633], [2.356, 2.715, 21.849], [10.13, 2.706, 22.044], [3.76, 7.956, 22.339], [2.388, 0.958, 23.8], [7.64, 0.958, 23.8], [0.69, 3.694, 17.518], [5.808, 10.129, 18.392], [10.124, 6.203, 22.048], [7.634, 4.457, 23.815], [3.561, 4.59, 20.06], [5.886, 3.27, 19.278], [1.037, 5.361, 18.522], [5.966, 5.792, 18.388], [9.007, 4.453, 22.34], [2.384, 4.455, 23.81], [-0.05, 0.952, 23.859], [8.445, 4.546, 20.177], [2.348, 6.201, 21.852], [6.377, 8.014, 19.791], [7.598, 6.201, 21.854], [2.304, 6.27, 19.786], [7.607, 2.717, 21.854], [10.131, 9.701, 22.04], [2.874, 1.855, 14.699], [3.514, 8.042, 20.116], [1.098, 2.706, 23.432], [7.637, 7.954, 23.805], [0.156, 7.503, 16.598], [5.196, 7.961, 23.869], [7.541, 6.313, 19.636], [3.101, 0.999, 16.64], [3.471, 0.76, 20.16], [6.464, 0.978, 20.507], [3.76, 4.457, 22.339], [6.349, 2.709, 23.436], [4.877, 9.706, 22.047], [1.066, 7.85, 19.587], [8.955, 0.856, 20.119], [10.121, 4.257, 16.03], [8.852, 7.993, 20.178], [4.094, 2.336, 17.655], [7.48, 1.583, 18.024], [-0.054, 7.954, 23.864], [3.169, 3.82, 14.685], [5.2, 0.957, 23.862], [9.012, 7.952, 22.336], [5.193, 4.457, 23.868], [7.412, 9.782, 19.797], [3.766, 0.959, 22.335], [2.385, 7.954, 23.807], [6.344, 6.206, 23.439], [4.881, 2.71, 22.046], [7.857, 2.643, 19.735], [4.874, 6.209, 22.053], [2.223, 9.638, 19.675], [2.355, 9.704, 21.851], [4.491, 4.438, 18.341], [9.962, 8.136, 18.378], [9.04, 0.942, 15.982], [1.097, 9.702, 23.432], [8.527, 9.597, 17.991], [7.607, 9.704, 21.852], [9.703, 0.929, 17.88], [-0.057, 4.453, 23.866], [9.017, 0.953, 22.334], [6.347, 9.706, 23.434], [0.508, 10.05, 18.639], [3.448, 6.341, 18.115], [1.093, 6.201, 23.436], [4.054, 7.385, 15.633], [5.102, 1.331, 19.199], [2.736, 0.679, 10.514], [3.069, 9.373, 12.467], [5.112, 4.119, 14.858], [2.103, 6.557, 16.39], [3.122, 9.817, 17.805], [8.874, 6.059, 15.765], [3.354, 4.535, 12.789], [4.956, 8.014, 18.159], [4.428, 0.31, 13.546], [1.616, 7.105, 12.592], [8.616, 6.592, 17.973], [7.75, 4.289, 14.446], [6.99, 10.584, 16.482], [9.742, 2.842, 18.572], [9.248, 2.588, 14.448], [5.501, 8.68, 13.763], [6.145, 8.588, 11.678], [4.108, 6.904, 11.641], [1.205, 1.721, 17.108]]}, "notes_on_the_results": {"known_limit": "Where our DFT code holds a lanthanide's 4f shell in the core, it uses pslibrary's PAW files with an added f projector. That projector was set by agreement with VASP, so a repeat in VASP isn't wholly independent. "}, "run_times": ["melt and quench of 2 cells with the learned potential PET-MAD, 64 runs (163 atoms): 2,043 to 5,479 s each on 4 vCPUs (AMD EPYC, Intel Xeon).", "r²SCAN relaxation in our DFT code, 127 runs (163 atoms): 131 to 1,026 s each on 16 vCPUs (AMD EPYC, Intel Xeon).", "HSE06 single point in our DFT code, 4 runs (163 atoms): 568 to 912 s each on 16 vCPUs (AMD EPYC, Intel Xeon)."]}